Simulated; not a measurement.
{"formula": "In2O3", "space_group": "Ia-3", "property": "relaxed structure and ground state", "method": {"name": "rVV10", "program": "VASP 6.6.1", "in_general": "The crystal is relaxed with density functional theory in VASP, a plane-wave PAW code, using rVV10, a nonlocal van der Waals functional, with spin. DFT starts from a learned potential's guess (PET-MAD or PET-OMat) where that lies near the starting structure, and from the starting structure too where the guess goes far. A few collinear magnetic orders are tried wherever a moment survives, and the relaxation keeps the starting symmetry unless such an order lowers it. All this is at 0 K, for perfectly ordered crystals, without zero-point energy, spin–orbit coupling or a Hubbard U. VASP gives the energies, forces and stresses, and our own optimiser moves the atoms and the cell, with the stress corrected for the finite cutoff."}, "structure": {"cell": {"a": 10.323}, "sites": [["In", "8a", 0, 0, 0], ["In", "24d", 0.2826, 0, 0.25], ["O", "48e", 0.0958, 0.1402, 0.6318]], "relaxed_in": "rVV10", "starting_structure": "a measured one from the Crystallography Open Database", "before_relaxation": {"space_group": "Ia-3", "cell": {"a": 10.117}, "sites": [["In", "8a", 0, 0, 0], ["In", "24d", 0.2837, 0, 0.25], ["O", "48e", 0.0942, 0.1412, 0.6296]]}}, "values": {"volume_Å3_per_atom": 13.75, "density_g_per_cm3": 6.71, "formation_energy_eV_per_atom": -1.726, "band_gap_eV": 0.73, "least_direct_gap_eV": 0.73, "magnetic_order": "none"}, "measured": ["Measured at an unlisted temperature: a = 10.117 Å (Marezio, Acta Crystallographica, 1966; COD 2310009). The relaxed volume is 6.2% larger. In the measured cell, the relaxed fractional coordinates put every atom within 0.03 Å of its measured place."], "notes_on_the_results": {"notes": ["Relaxed In₂O₃: space group Ia-3, 40 atoms in the primitive cell, 13.75 Å³ per atom, 6.71 g/cm³", "Neighbours: In1 has 6 O at 2.22 Å [InO₆ octahedron, angles 81 to 99°]. In2 has 6 O (2 at 2.16, 2 at 2.24 and 2 at 2.27 Å). O has 4 In at 2.16 to 2.27 Å. The shortest In–In distance is 3.42 Å.", "Formation energy: −1.726 eV per atom, from fcc In (space group Fm-3m, not its usual form) and O₂ molecules.", "Magnetism: no moments survive from a start with parallel spins.", "Band gap (rVV10): 0.73 eV, direct, at Γ. The valence bands are as high at a point near k = (0.2, 0.04, 0), to within 0.01 eV. Here k is in the reciprocal axes of the conventional cell."]}, "run_times": {"this_calculation": ["The learned potential PET-MAD, first guess at the structure, which DFT may not use (40 atoms): 16 s on 4 vCPUs (Intel Xeon).", "VASP, rVV10 single point, 2 runs (40 atoms): 3.6 min (2×2×2 k-mesh, spin-polarised, light settings) and 4.1 min (32 k-points) on 32 vCPUs (AMD EPYC).", "The learned potential PET-OMat, finite-difference Hessian to precondition DFT's relaxation (40 atoms): 10 s on 4 vCPUs (AMD EPYC).", "VASP, rVV10 relaxation (40 atoms, 3×3×3 k-mesh, 5 steps): 11 min on 32 vCPUs (AMD EPYC).", "VASP, rVV10 single point with band energies (40 atoms, 32 k-points, bands at 56 k-points): 26 min on 32 vCPUs (Intel Xeon).", "Together these used 24 vCPU-hours."]}}